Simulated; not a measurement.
{"formula": "CsAuTe", "space_group": "Pmma", "property": "Bader charges", "method": {"name": "r²SCAN+rVV10, with Bader's analysis of the density", "program": "our DFT code", "known_error": "In our tests on over 100 crystals, our DFT code's and VASP's mean charges of an element differed by 0.01 e in the median, and by about 0.3 e at most, in perchlorates, where our DFT code's match a calculation with all the electrons."}, "notes": ["A Bader charge is not an oxidation state: in a salt it's usually smaller, and in an alloy it also counts how the atoms share the space.", "Our own script averages the atoms' charges, and gives any maximum of the density on a bond between two like atoms of a non-metal or metalloid to those atoms.", "The values leave out spin–orbit coupling.", "The remaining notes are on the crystal's structure and ground state.", "The gap in r²SCAN+rVV10 is typically 20 to 30% too narrow, by our tests.", "With spin–orbit coupling a gap in r²SCAN+rVV10 is usually too narrow, so it needn't be nearer the real one than the gap without."], "caution": "The crystal's structure or ground state is in some doubt; see the notes after the results.", "values": {"mean_charges_e": {"Cs": 0.78, "Au": -0.34, "Te": -0.44}, "mean_basin_volumes_Å3": {"Cs": 38.9, "Au": 31.3, "Te": 46.4}}, "structure": {"cell": {"a": 6.049, "b": 5.32, "c": 7.251}, "sites": [["Cs", "2e", 0.25, 0, 0.2883], ["Au", "2b", 0, 0.5, 0], ["Te", "2f", 0.25, 0.5, 0.7054]], "relaxed_in": "r²SCAN+rVV10", "starting_structure": "a calculated one from the Materials Project"}, "ground_state": {"method": "r²SCAN+rVV10", "program": "our DFT code", "energy_above_hull_meV_per_atom": 0, "magnetic_order": "none"}, "notes_on_the_results": {"notes": ["The remaining notes are on the crystal's structure and ground state.", "The crystal's relaxation moved far from the starting structure.", "Learned potentials relaxed some other structures of this formula and put them higher, and DFT didn't calculate them, so one may still be lower."]}, "run_times": {"this_property": ["Our DFT code, r²SCAN+rVV10 single point with Bader charges (6 atoms, 160 k-points): 20 s on 4 vCPUs (AMD EPYC)."]}}